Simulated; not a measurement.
{"formula": "BaTaNbS6", "space_group": "P3", "property": "band gap under pressure", "method": {"name": "r²SCAN+rVV10, from cells of slightly less and more volume with the shape and atoms relaxed, at 0 K", "program": "dft", "known_error": "In our tests of r²SCAN on nine mostly stiff crystals without moments, the gap's dE/d ln V was on average 1.0 eV from the measured one and its dE/dP 7 meV per GPa, though a soft crystal's error per GPa can be many times that."}, "notes": ["The slopes leave out spin–orbit coupling, which can change them.", "The remaining notes are on the crystal's structure and ground state.", "The gap in r²SCAN+rVV10 is typically 20 to 30% too narrow, by our tests."], "caution": "Some of these results are doubtful; see the notes after them.", "structure": {"cell": {"a": 6.335, "c": 6.305}, "sites": [["Ba", "1a", 0, 0, 0], ["Ta", "1b", "1/3", "2/3", 0.3879], ["Nb", "1c", "2/3", "1/3", 0.4125], ["S", "3d", 0.0043, 0.3545, 0.6054], ["S", "3d", 0.478, 0.4741, 0.1413]], "relaxed_in": "r²SCAN+rVV10", "starting_structure": "a calculated one from the Alexandria database"}, "values": {"gap_slope_with_pressure_meV_per_GPa": null, "gap_slope_with_log_volume_eV": null, "least_direct_gap_slope_with_log_volume_eV": 1.62, "hydrostatic_bulk_modulus_GPa": 28.6}, "ground_state": {"method": "r²SCAN+rVV10", "program": "dft", "energy_above_hull_meV_per_atom": 69, "band_gap_eV": 1.28, "band_gap_with_spin_orbit_eV": 1.22, "magnetic_order": "none"}, "notes_on_the_results": {"notes": ["With 2% less and more volume (steps of 0.02 in ln V), and the shape and atoms relaxed, the pressure changes by +0.59 and −0.56 GPa, which is a bulk modulus of 28.6 GPa. Each 1% of volume changes a by 0.17% and c by 0.67%.", "The r²SCAN+rVV10 gap changes by −66 meV when squeezed and by +77 meV when stretched. Those make no single slope. The squeezed side alone gives a dE/d ln V of 3.32 eV and the stretched side 3.83, and neither counts as a result.", "The least direct gap changes by −30 meV when squeezed and by +35 meV when stretched, so its dE/d ln V is 1.62 eV and its dE/dP is −56.8 meV per GPa.", "The remaining notes are on the crystal's structure and ground state.", "The crystal's relaxation moved far from the starting structure."]}, "run_times": {"this_property": ["r²SCAN+rVV10 relaxation in a fixed cell, 7 runs (9 atoms, 180 k-points): from 8 s (1 step) to 23 s (7 steps) on 16 vCPUs (AMD EPYC), summing to 1.8 min.", "r²SCAN+rVV10 single point with band energies, 3 runs (9 atoms, 4×4×4 k-mesh, bands at 21 k-points): 11 to 15 s each on 4 vCPUs (AMD EPYC), summing to 37 s.", "Together these used 31 vCPU-minutes."]}}